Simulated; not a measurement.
{"formula": "ZnNiTi(PO4)3", "space_group": "R3c", "property": "magnetic ground state among collinear orders", "method": {"name": "r²SCAN+U (U = 2.4 eV on Ni and 1.4 eV on Ti)", "program": "dft", "known_error": "On oxides and halides with a U in our tests, it told rightly whether a magnet has a net moment or is an antiferromagnet in 158 of 184, missed measured ordered moments by 0.3 μB on average, and gave an order to 10 of 11 that really have none. Its competing phases and elements may have used any of our builds. Put on one zero, their energies agreed within 0.13 meV per atom in nine of ten, but about one magnetic run in fifty ended in another state."}, "notes": ["The moments are spins alone, and a site's is that within a sphere whose radius is about 0.4 of its atom's shortest bond.", "A label such as O3 counts that element's sites, in the structure's order.", "The polarisation is averaged over about 0.1 eV."], "caution": "Some of these results are doubtful; see the notes after them.", "values": {"magnetic_order": "ferromagnetic", "kind_of_order_is_decided_in_this_method": true, "net_moment_μB_per_formula_unit": 1.0, "magnetisation_T": 0.055, "site_moments_μB": {"Ni": 1.35, "O3": -0.06, "O4": -0.05}, "spin_polarisation_at_fermi_level_percent": 100, "whole_band_gap_of_the_insulating_spin_eV": 3.25, "list_of_orders": [{"order": "parallel spins", "energy_meV_per_magnetic_atom": 0}, {"order": "spins opposed in 1/3 of the Ni–Ni pairs at 5.98 Å", "energy_meV_per_magnetic_atom": 43}, {"order": "spins opposed in half of the Ni–Ni pairs at 5.98 Å", "energy_meV_per_magnetic_atom": 53}, {"order": "spins opposed in 2/3 of the Ni–Ni pairs at 5.98 Å", "energy_meV_per_magnetic_atom": 111}, {"order": "spins opposed in all of the Ni–Ni pairs at 5.98 Å", "energy_meV_per_magnetic_atom": 144}]}, "structure": {"cell": {"a": 8.508, "c": 20.428}, "sites": [["Zn", "6a", 0, 0, -0.0002], ["Ni", "6a", 0, 0, 0.1389], ["Ti", "6a", 0, 0, 0.354], ["P", "18b", 0.0389, 0.3741, 0.4127], ["O", "18b", 0.0058, 0.192, 0.8075], ["O", "18b", 0.0219, 0.1847, 0.4216], ["O", "18b", 0.1325, 0.4697, 0.3504], ["O", "18b", 0.1689, 0.4858, 0.74]], "relaxed_in": "r²SCAN+U (U = 2.4 eV on Ni and 1.4 eV on Ti)", "starting_structure": "a calculated one from the Alexandria database"}, "ground_state": {"method": "r²SCAN+U", "program": "dft", "energy_above_hull_meV_per_atom": 75}, "notes_on_the_results": {"notes": ["By their coarse meshes of k-points, the list's energies can be several meV off.", "This is the lowest state found from 15 collinear starts. The list's distances and energies, per Ni, are from rougher runs with fewer k-points, on one structure close to the final one.", "A distortion to a lower symmetry shifts atoms by up to 0.02 Å, which is averaged out in the structure that is given. Before that averaging, Ni has 6 O at 1.91 to 2.01 Å.", "The electrons with a U may settle in several states, and this is the lowest that a search found in this cell.", "It is a half-metal, with its gap in the minority spin.", "The crystal comes out as a metal with its U, which suits insulators: a U favours moments, and an order of charges or orbitals that would open a gap can be missed."]}}